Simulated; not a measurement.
{"formula": "Rb2CuVS4", "space_group": "Fddd", "property": "relaxed structure and ground state", "method": {"name": "PBEsol", "program": "dft", "in_general": "The crystal is relaxed with density functional theory in a plane-wave PAW code, using PBEsol, a GGA functional, with spin. DFT starts from a learned potential's guess (PET-MAD or PET-OMat) where that lies near the starting structure, and from the starting structure too where the guess goes far. A few collinear magnetic orders are tried wherever a moment survives, and the relaxation keeps the starting symmetry unless such an order lowers it. All this is at 0 K, for perfectly ordered crystals, without zero-point energy, spin–orbit coupling, a Hubbard U or long-range dispersion forces."}, "values": {"volume_Å3_per_atom": 25.76, "density_g_per_cm3": 3.33, "formation_energy_eV_per_atom": -1.044, "band_gap_eV": 1.25, "least_direct_gap_eV": 1.56, "magnetic_order": "none"}, "structure": {"origin_choice": 2, "cell": {"a": 5.362, "b": 13.234, "c": 23.234}, "sites": [["Rb", "16g", 0.125, 0.125, 0.4468], ["Cu", "8a", 0.125, 0.125, 0.125], ["V", "8b", 0.125, 0.125, 0.625], ["S", "32h", 0.1085, 0.2802, 0.9283]], "relaxed_in": "PBEsol", "starting_structure": "a measured one from the Crystallography Open Database", "before_relaxation": {"space_group": "Fddd", "origin_choice": 2, "cell": {"a": 5.448, "b": 13.31, "c": 23.431}, "sites": [["Rb", "16g", 0.125, 0.125, 0.4469], ["Cu", "8a", 0.125, 0.125, 0.125], ["V", "8b", 0.125, 0.125, 0.625], ["S", "32h", 0.105, 0.2802, 0.9284]]}}, "measured": ["Measured at 293 K: a = 5.448 Å, b = 13.310 Å and c = 23.431 Å (Rumpf et al., European Journal of Solid State and Inorganic Chemistry 34, 1187, 1997; COD 4030899). The relaxed volume is 3.0% smaller. In the measured cell, the relaxed fractional coordinates put every atom within 0.02 Å of its measured place."], "notes_on_the_results": {"notes": ["Relaxed Rb₂CuVS₄: space group Fddd, 16 atoms in the primitive cell, 25.76 Å³ per atom, 3.33 g/cm³", "Neighbours: Rb has 8 S at 3.34 to 3.56 Å. Cu has 4 S at 2.27 Å and 2 V at 2.68 Å [CuS₄ tetrahedron, angles 102 to 114°]. V has 4 S at 2.16 Å and 2 Cu at 2.68 Å [VS₄ tetrahedron]. S has 1 V at 2.16 Å, 1 Cu at 2.27 Å (V–S–Cu 74°) and 4 Rb at 3.34 to 3.56 Å. The shortest Rb–Cu distance is 3.94 Å and Rb–V 3.94 Å.", "Formation energy: −1.044 eV per atom, from bcc Rb (space group Im-3m), fcc Cu (space group Fm-3m), bcc V (space group Im-3m) and orthorhombic S₈ (space group Fddd).", "Magnetism: no moments survive from a start with parallel spins.", "Band gap (PBEsol): 1.25 eV, indirect, from a point near k = (0.5, 0, 0.5) to a point near k = (0, 0, 0.5). The least direct gap is 1.56 eV, at a point near k = (0.46, 0, 0). Here k is in the reciprocal axes of the conventional cell."]}, "run_times": {"this_calculation": ["PBEsol single point, 2 runs (16 atoms): 9 s (20 k-points, spin-polarised) and 16 s (160 k-points) on 4 vCPUs (AMD EPYC).", "PBEsol relaxation (16 atoms, 20 k-points, 5 steps): 11 s on 4 vCPUs (AMD EPYC).", "PBEsol single point with band energies, 2 runs (16 atoms, 20 k-points): 11 s (bands at 23 k-points) and 12 s (bands at 44 k-points) on 4 vCPUs (AMD EPYC).", "Together these used 3.9 vCPU-minutes."]}}